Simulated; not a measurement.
{"formula": "ScGeO", "space_group": "P4/nmm", "property": "relaxed structure and formation energy", "method": {"name": "r²SCAN", "program": "dft", "known_error": "On oxides and halides in our tests, it missed measured formation enthalpies by 0.07 eV per atom and volumes by 1% on average. Its competing phases and elements may have used any of our builds. Put on one zero, their energies agreed within 0.13 meV per atom in nine of ten, but about one magnetic run in fifty ended in another state."}, "notes": ["A learned potential took the relaxation's first steps, and DFT finished it. No distortion of lower symmetry was looked for, except any that an order of spins or orbitals brings, so the crystal may be unstable against one.", "The hull is built from a list of measured and predicted phases of these elements, in the same method. Most of those were relaxed by a learned potential and then loosely by DFT, which in a few left the potential's cell as it was.", "In our tests the cohesive energies of 22 transition metals missed by 0.4 eV per atom on average, and a compound carries its elements' errors in proportion.", "The states at the Fermi level are averaged over about 0.1 eV.", "The formation energy is relative to hcp Sc (ferromagnetic in r²SCAN, unlike the real metal; the moments lower that metal by about 40 meV per Sc atom), diamond Ge and O₂ molecules.", "Our list of phases has no other structure of this formula, so none was compared."], "structure": {"origin_choice": 2, "cell": {"a": 3.71, "c": 6.811}, "sites": [["Sc", "2c", 0.25, 0.25, 0.3596], ["Ge", "2a", 0.75, 0.25, 0], ["O", "2b", 0.75, 0.25, 0.5]], "relaxed_in": "r²SCAN", "before_relaxation": {"source": "a calculated one from the Alexandria database", "space_group": "P4/nmm", "origin_choice": 2, "cell": {"a": 3.763, "c": 6.809}, "sites": [["Sc", "2c", 0.25, 0.25, 0.3602], ["Ge", "2a", 0.75, 0.25, 0], ["O", "2b", 0.75, 0.25, 0.5]]}}, "values": {"formation_energy_eV_per_atom": -2.254, "energy_above_hull_meV_per_atom": 88, "cohesive_energy_eV_per_atom": 5.84, "band_gap_eV": 0.0, "states_at_fermi_level_per_eV_per_atom": 0.18, "unenhanced_sommerfeld_coefficient_mJ_per_K2_per_mol_of_atoms": 0.42, "density_g_per_cm3": 4.73, "volume_Å3_per_atom": 15.63, "magnetic_order": "none", "dimensions_of_bonding": 3, "is_polar": false, "nearest_neighbours_Å": {"Sc–O": 2.09, "Ge–Ge": 2.62}, "neighbours": {"Sc": "4 O at 2.09 Å, 4 Ge at 3.07 Å and 4 Sc at 3.25 Å", "Ge": "4 Ge at 2.62 Å and 4 Sc at 3.07 Å", "O": "4 Sc at 2.09 Å [OSc₄ tetrahedron, angles 102 to 125°]"}, "lowest_mixture_of_other_formulas": [{"formula": "Sc2O3", "space_group": "Ia-3", "share_of_atoms": 0.556, "formation_energy_eV_per_atom": -3.857, "structure_is_from": "the Materials Project"}, {"formula": "ScGe", "space_group": "Cmcm", "share_of_atoms": 0.222, "formation_energy_eV_per_atom": -0.895, "structure_is_from": "the Materials Project"}, {"formula": "Ge", "share_of_atoms": 0.222}], "energy_above_that_mixture_meV_per_atom": 88}, "notes_on_the_results": {"notes": ["Through its 4 O, Sc shares edges with 4 Sc, and corners with 4 Sc (Sc–O–Sc 125°). That count leaves out Ge.", "No lower state came from starting with parallel spins."]}, "run_times": {"relaxation_and_ground_state": ["The learned potential PET-MAD, first guess at the structure, which DFT may not use (6 atoms): 14 s on 4 vCPUs (AMD EPYC).", "r²SCAN single point, 5 runs (6 atoms): from 4 s (384 k-points, light settings) to 10 s (384 k-points, spin-polarised, light settings) on 4 vCPUs, summing to 35 s.", "r²SCAN relaxation (6 atoms, 384 k-points, 6 steps): 9 s on 4 vCPUs (AMD EPYC).", "r²SCAN relaxation (6 atoms, 968 k-points, 6 steps): 5 s on 16 vCPUs (AMD EPYC).", "r²SCAN single point with band energies (6 atoms, 486 k-points, bands at 234 k-points): 9 s on 4 vCPUs (Intel Xeon 6975P-C).", "Together these used 5.8 vCPU-minutes."]}}